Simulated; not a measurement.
{"formula": "LuNi4Sn", "space_group": "F-43m", "property": "electric field gradients and quadrupole couplings", "method": {"name": "r²SCAN", "program": "our DFT code", "known_error": "In our tests on 74 crystals, 83 quadrupole couplings of various elements lay typically 10% from the measured ones, and within 25% four times in five, though small ones can be far off."}, "notes": ["The gradients are for atoms at rest. Vzz is the tensor's principal value of largest size. A coupling is the size of eQVzz/h, for the isotope's tabulated quadrupole moment Q (Stone, IAEA, INDC(NDS)-0833, 2021).", "Spin–orbit coupling is left out, which can move the gradients at and beside Lu and Sn. In our tests it moved some heavy elements' by next to nothing, and Bi's in Bi₂Se₃ by over half.", "The gradient at Ni is less sure than the known error says. In our repeats of gradients over 0.3 × 10²¹ V/m² that passed our other checks, our DFT code's and VASP's sizes differed by over a quarter at 17 of 48 sites of Ni and 12 of 44 of Ir, against 4% of all others."], "values": {"sites": {"Lu": {"Vzz_1e21_V_per_m2": 0.0}, "Ni": {"Vzz_1e21_V_per_m2": -4.73, "asymmetry": 0.0, "Vzz_axis": "along ⟨111⟩", "isotope": "61Ni", "quadrupole_coupling_size_MHz": 18.5, "highest_NQR_line_MHz": 9.26}, "Sn": {"Vzz_1e21_V_per_m2": 0.0}}}, "structure": {"cell": {"a": 6.927}, "sites": [["Lu", "4a", 0, 0, 0], ["Ni", "16e", 0.6246, 0.6246, 0.6246], ["Sn", "4c", 0.25, 0.25, 0.25]], "relaxed_in": "r²SCAN", "starting_structure": "a measured one from the Crystallography Open Database"}, "ground_state": {"method": "r²SCAN", "program": "our DFT code", "energy_above_hull_meV_per_atom": 8, "magnetic_order": "none"}, "notes_on_the_results": {"notes": ["Among the atoms of Ni, Vzz lies along 4 different directions.", "By Löwdin's projections, Ni's d orbitals hold 8.87 electrons, and dxy + dx²−y² − (dxz + dyz)/2 − dz² is +0.06, with z along the axis of Vzz. These counts move charge from anions to cations, so they compare only between sites with like neighbours, and to about 0.03 electron. A positive imbalance makes Vzz more positive, but uneven p orbitals, which aren't counted, often outweigh it."]}, "run_times": {"this_property": ["Our DFT code, r²SCAN single point with electric field gradients, 2 runs (6 atoms): 29 s (13×13×13 k-mesh) and 50 s (17×17×17 k-mesh) on 4 vCPUs (AMD EPYC).", "Our DFT code, r²SCAN single point (6 atoms, 10×10×10 k-mesh): 21 s on 4 vCPUs (AMD EPYC).", "Together these used 6.7 vCPU-minutes."]}}